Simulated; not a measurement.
{"formula": "C6H4Ag2N4", "space_group": "P2_1/c", "property": "Seebeck coefficient against doping and temperature", "of": {"carriers": "holes"}, "method": {"name": "Boltzmann equation at a constant relaxation time, on r²SCAN's bands with spin–orbit coupling and without rVV10", "program": "The DFT code and BoltzTraP2 26.3.1", "known_error": "In our only tests with gaps over 1 eV in r²SCAN, on three oxides and TiCoSb, whose gaps reach 2.2 eV, it fell short of all 14 measured coefficients, typically by a third. Our checks add no k-points between the lines that a note describes, so a value can occasionally be off by several times what they show, above all where many bands cross near an edge, as in a supercell."}, "notes": ["Each mass is that of one parabolic band with as many holes and the same conductivity or Seebeck coefficient.", "The values without an axis are for grains of all orientations side by side. In so low a symmetry the axes are the conductivity's principal ones, which are found anew at each doping and temperature.", "While one sign of carrier conducts, the coefficient depends on how the relaxation time changes with energy, and not on its length. The second set of values has scattering in proportion to the density of states, which in doped crystals missed measurements by more, nearly always falling short, and sometimes had the wrong sign.", "Doping only moves the Fermi level in the static crystal's bands, which is crude at 10²¹ per cm³. Phonon drag and polarons are left out, and whether the crystal can be so doped or so heated isn't calculated.", "The remaining notes are on the crystal's structure and ground state.", "The gap in r²SCAN+rVV10 is typically 20 to 30% too narrow, by our tests."], "caution": "Some of these results are doubtful; see the notes after them.", "structure": {"cell": {"a": 9.219, "b": 5.919, "c": 6.381, "beta": 95.72}, "sites": [["Ag", "4e", 0.0027, 0.1963, 0.1777], ["C", "4e", 0.3305, 0.6938, 0.9821], ["C", "4e", 0.3353, 0.15, 0.3497], ["C", "4e", 0.424, 0.5106, 0.9605], ["N", "4e", 0.197, 0.6445, 0.8921], ["N", "4e", 0.2001, 0.0671, 0.3085], ["H", "4e", 0.3526, 0.6448, 0.5572], ["H", "4e", 0.3611, 0.1823, 0.7984]], "relaxed_in": "r²SCAN+rVV10", "starting_structure": "a measured one from the Crystallography Open Database"}, "values": {"net_doping_per_cm3": [1e+18, 1e+19, 1e+20, 1e+21], "seebeck_coefficient_microvolt_per_K": {"300 K": [638, 440, 248, 97], "600 K": [753, 555, 359, 181], "900 K": [816, 617, 420, 231]}, "seebeck_coefficient_with_scattering_by_density_of_states_microvolt_per_K": {"300 K": [575, 377, 184, 23], "600 K": [680, 482, 286, 115], "900 K": [768, 570, 374, 200]}, "seebeck_coefficient_by_axis_microvolt_per_K": {"best conducting": {"300 K": [634, 436, 244, 87], "600 K": [740, 542, 346, 166], "900 K": [794, 595, 398, 206]}, "second": {"300 K": [634, 437, 245, 98], "600 K": [755, 557, 361, 186], "900 K": [830, 631, 434, 248]}, "third": {"300 K": [675, 477, 286, 134], "600 K": [798, 599, 403, 218], "900 K": [853, 654, 456, 263]}}, "conductivity_over_relaxation_time_1e18_per_ohm_m_s": {"300 K": [0.0096, 0.096, 0.92, 6.6], "600 K": [0.0061, 0.061, 0.6, 5.0], "900 K": [0.0047, 0.047, 0.46, 4.3]}, "conductivity_over_relaxation_time_by_axis_1e18_per_ohm_m_s": {"best conducting": {"300 K": [0.016, 0.16, 1.6, 11], "600 K": [0.0097, 0.097, 0.95, 7.7], "900 K": [0.0069, 0.069, 0.68, 6.1]}, "second": {"300 K": [0.0098, 0.098, 0.93, 6.5], "600 K": [0.0062, 0.062, 0.6, 5.1], "900 K": [0.0049, 0.049, 0.49, 4.5]}, "third": {"300 K": [0.0027, 0.027, 0.27, 2.6], "600 K": [0.0024, 0.024, 0.24, 2.3], "900 K": [0.0022, 0.022, 0.22, 2.2]}}, "fermi_level_below_the_valence_band_top_eV": {"300 K": [-0.13, -0.07, -0.01, 0.08], "600 K": [-0.33, -0.21, -0.09, 0.04], "900 K": [-0.56, -0.38, -0.2, -0.01]}, "conductivity_mass_in_electron_masses": {"300 K": [2.9, 2.9, 3.1, 4.3], "600 K": [4.6, 4.6, 4.7, 5.6], "900 K": [6.0, 6.0, 6.1, 6.6]}, "seebeck_mass_in_electron_masses": {"300 K": [3.1, 3.1, 3.1, 3.5], "600 K": [3.7, 3.7, 3.8, 4.1], "900 K": [4.0, 4.0, 4.1, 4.2]}, "highest_power_factor_over_relaxation_time_1e10_W_per_m_K2_s": {"300 K": 7.0, "600 K": 16, "900 K": 23}, "doping_at_that_power_factor_per_cm3": {"300 K": 4e+20, "600 K": 1e+21, "900 K": 1e+21}, "seebeck_coefficient_at_that_power_factor_microvolt_per_K": {"300 K": 155, "600 K": 181, "900 K": 231}, "gap_of_these_bands_eV": 2.81}, "ground_state": {"method": "r²SCAN+rVV10", "program": "dft", "energy_above_hull_meV_per_atom": 310, "magnetic_order": "none"}, "notes_on_the_results": {"notes": ["The bands have a gap of 2.81 eV, against a gap of 2.82 eV without spin–orbit coupling.", "Within 0.3 eV of their top, the valence bands have maxima at Γ (one valley), at the zone-boundary point k = (0.5, 0.5, 0) (one valley, 0.15 eV lower), at a point near k = (0, 0.13, 0) (2 valleys, 0.17 eV lower) and at a point near k = (0.46, 0.05, −0.27) (one valley, 0.28 eV lower). Here k is in the reciprocal axes of the conventional cell. Valleys with a barrier of under 15 meV between them count as one. Where two bands cross, the interpolation can make the crossing look like a valley.", "The sums count the calculated bands' states within 1.2 eV of the band edges, with BoltzTraP2's limit on the Fermi function's argument (fd._FD_XMAX) set to 60. For the second set, our script finds the mean squared velocity at each energy in bins of 0.005 meV, on up to eight randomly shifted k-meshes.", "BoltzTraP2 interpolated the bands from 440 k-points that symmetry leaves distinct, and misses further points near the edges by about 1 meV. The crystal's lattice planes lie up to 9.2 Å apart, so each k-point near a band edge was put on a line of 12 across the zone, at right angles to those planes. As a check, the sums were repeated with lines of half as many, and with a Fourier series that is smoother from one line to the next, each time with other random shifts. That changes the given tables of Seebeck coefficients and conductivities by 3% or less, with a coefficient's size taken as at least 86 μV/K and at most 500.", "The highest power factor is sought among the dopings of 10¹⁷ to 10²¹ per cm³ that give the coefficient the carriers' own sign, and leave the Fermi level within 0.5 eV of the gap. At 600 and 900 K it is still rising at one of those limits.", "The remaining notes are on the crystal's structure and ground state.", "Its volume ends 6% smaller than in the measured structure from which it began. The calculation leaves out thermal and zero-point expansion."]}, "run_times": {"this_property": ["r²SCAN single point (32 atoms, 24 k-points): 12 s on 4 vCPUs (AMD EPYC).", "r²SCAN single point (32 atoms, 120 k-points): 12 s on 16 vCPUs (AMD EPYC).", "r²SCAN single point with band energies, 2 runs (32 atoms, 24 k-points): 6 s (bands at 15 k-points) and 12 s (bands at 85 k-points) on 16 vCPUs (AMD EPYC).", "r²SCAN single point with band energies (32 atoms, 24 k-points, bands at 10 k-points): 14 s on 4 vCPUs (AMD EPYC).", "r²SCAN+SOC single point with band energies, 2 runs (32 atoms, 24 k-points): 24 s (bands at 40 k-points) and 62 s (bands at 161 k-points) on 16 vCPUs (AMD EPYC).", "r²SCAN+SOC single point with band energies, 2 runs (32 atoms, 24 k-points): 67 s (bands at 137 k-points) and 68 s (bands at 136 k-points) on 16 vCPUs (Intel Xeon).", "BoltzTraP2, band interpolation and Boltzmann transport, 3 runs (32 atoms, 12 bands): from 13 s (224 irreducible k-points) to 16 s (440 irreducible k-points) on 4 vCPUs (AMD EPYC), summing to 44 s.", "BoltzTraP2, band interpolation and search for valleys (32 atoms, 12 bands, 173 irreducible k-points): 2 s on 4 vCPUs (Intel Xeon).", "Together these used 72 vCPU-minutes."]}}